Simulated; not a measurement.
{"formula": "Lu2WO6", "space_group": "P2_12_12_1", "property": "point defect", "of": {"defect": "O vacancy", "site": ["O", "4a", 0.09, 0.8421, 0.032]}, "method": {"name": "HSE06 supercell at one k-point, with the atoms held where r²SCAN left them after a search in PBEsol, and corrected for its size", "program": "VASP 6.6.1, with our DFT code for the band gap and the permittivities, and pydefect 0.10.1 for the correction", "known_error": "Seven anion vacancies' levels were 0.5 eV from measured ones on average."}, "notes": ["Each charge's spin was chosen at a k-point that splits degenerate levels, and in PBEsol unless another came close there, so a higher one may be the true one.", "The remaining notes are on the crystal's structure and ground state.", "In a wide-gap oxide of Ti, V, Nb, Ta, Mo or W, the gap in r²SCAN is typically 0 to 15% below the measured edge of absorption, by our tests.", "With spin–orbit coupling a gap in r²SCAN is usually too narrow, so it needn't be nearer the real one than the gap without."], "caution": "Some of these results are doubtful; see the notes after them.", "structure": {"cell": {"a": 5.135, "b": 8.94, "c": 9.753}, "sites": [["Lu", "4a", 0.0147, 0.1038, 0.4674], ["Lu", "4a", 0.04, 0.2194, 0.8736], ["W", "4a", 0.0376, 0.4948, 0.3448], ["O", "4a", 0.09, 0.8421, 0.032], ["O", "4a", 0.1778, 0.6381, 0.8182], ["O", "4a", 0.1776, 0.9543, 0.302], ["O", "4a", 0.1975, 0.6412, 0.2345], ["O", "4a", 0.2345, 0.1155, 0.0699], ["O", "4a", 0.2468, 0.5896, 0.4955]], "relaxed_in": "r²SCAN", "starting_structure": "a calculated one from the Alexandria database"}, "values": {"host_band_gap_eV": 4.97, "stable_charges": [2, 0, -1], "further_charges_may_be_stable": true, "transition_levels": [{"charges": "+2/0", "above_valence_band_eV": 3.9, "below_conduction_band_eV": 1.06}, {"charges": "0/-1", "above_valence_band_eV": 4.58, "below_conduction_band_eV": 0.38}]}, "ground_state": {"method": "r²SCAN", "program": "our DFT code", "energy_above_hull_meV_per_atom": 25, "magnetic_order": "none"}, "notes_on_the_results": {"notes": ["Charges from +2 to −2 were calculated, in a supercell of 72 atoms whose images lie 10.3 Å apart. There, at one mean-value k-point, away from Γ, VASP relaxed 14 defect structures with PBEsol, and then, with r²SCAN, the best at each charge that the defect held. A relaxation stops, often at its first step in the second functional, once it is predicted to gain under 4 meV more in the first or 8 meV in the second, and that gain is counted. One that runs out of steps may have up to 50 meV left. The size correction (after Kumagai and Oba) uses a static permittivity of 17.1 to 19.3 by axis. Of three sites it is on the one that is lowest at a charge of +2, by 0.27 and 0.28 eV in PBEsol. Its other charges were started only there, and on another site its levels may differ. Of the six sites that O has, only three were calculated.", "VASP then ran HSE06 on four of the defect's structures and on the perfect cell, with the atoms held. Those are the states that were stable in r²SCAN or might become so, and the hybrid hasn't tested any other charge. The valence-band top is the perfect cell's highest level, moved by r²SCAN's step from its k-point to the true top, and the gap of 5.0 eV is HSE06's by our DFT code. These values leave out spin–orbit coupling, which narrows the ground state's gap by 0.15 eV.", "As the Fermi level rises through the gap, the defect's charge goes from +2 to 0, then −1. (+2/0) lies 3.90 eV above the valence-band top and 1.06 eV below the conduction-band bottom. It takes more than one electron at once, but there the charge +1 lies 0.02 eV higher, so near that a negative U isn't shown. (0/−1) lies 4.58 eV above the valence-band top and 0.38 eV below the conduction-band bottom.", "Counting from the valence-band top, the study from r²SCAN's energies, in the same gap, has (+2/+1) at 3.88 eV; (+1/0) at 3.92 eV; (0/−1) at 4.43 eV.", "At a charge of +2, its nearest W (at first 1.93 Å away) moves about 0.15 Å outwards, and its 2 nearest Lu (at first 2.19 Å away) move about 0.15 Å outwards. At a charge of 0, with two unpaired electrons and 68% of the atoms' spin on one W, its nearest W (at first 1.93 Å away) moves by under 0.05 Å on average, and its 2 nearest Lu (at first 2.19 Å away) move by under 0.05 Å on average. At a charge of −1, with one unpaired electron and 80% of the atoms' spin on one W, its nearest W (at first 1.93 Å away) moves about 0.05 Å inwards, and its 2 nearest Lu (at first 2.19 Å away) move by up to 0.2 Å inwards.", "In r²SCAN another spin lay about as low at a charge of 0. The hybrid wasn't run with that spin, so such a charge may be more stable than it seems here.", "In the study in r²SCAN, the last electron at a charge of −1 is bound hardly more deeply, if at all, than one that traps itself in the perfect crystal, which gains 0.68 eV with its self-interaction avoided. So it may belong or pass to the host, and that charge may not be stable. In such a compound of W, HSE06's gap may be too wide as well as too narrow, and the levels' depths err with it.", "The remaining notes are on the crystal's structure and ground state.", "The crystal lies 25 meV per atom above another structure of this formula, a measured one (COD 7712111) in space group P2/c.", "The ground state's band edges weren't searched for again with spin–orbit coupling, so its gap with that may be too wide."]}, "run_times": {"this_property": ["Our DFT code, r²SCAN single point (36 atoms, 24 k-points): 34 s on 4 vCPUs (AMD EPYC).", "Our DFT code, HSE06 single point with band energies (36 atoms, 18 k-points, bands at 3 k-points): 5.7 min on 16 vCPUs (AMD EPYC).", "Our DFT code, r²SCAN single point with band energies (36 atoms, 54 k-points, bands at 4 k-points): 16 s on 16 vCPUs (AMD EPYC).", "Our DFT code, r²SCAN DFPT Γ-point phonons, permittivity and Born charges with their ground state (36 atoms, 24 k-points, further k-points of its own for the field's response): 3.0 min on 16 vCPUs (AMD EPYC).", "pydefect, finite-size charge corrections, 17 runs: 2 to 3 s each on 4 vCPUs, summing to 40 s.", "Its runs, timed or not, include those on the perfect crystal, and the semilocal search for the defect's structures."]}}